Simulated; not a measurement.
{"formula": "Rb3La2AcTe6", "space_group": "C2/m", "property": "spin–orbit splittings at the band edges", "method": {"name": "r²SCAN with spin–orbit coupling", "program": "dft", "known_error": "In our tests on 11 semiconductors with no atom heavier than tellurium, r²SCAN's split-off energies were typically 5% under the measured ones (in Carrier and Wei, arXiv:cond-mat/0403409), while its gaps are usually too narrow, and its spin splittings have had only one test against measurement (Sakano et al., arXiv:1205.3005)."}, "notes": ["The bands, and so the gap, were made self-consistent with spin–orbit coupling, with no atom moved.", "The crystal has an inversion, which with time reversal keeps every level twofold, so no band's spins are split.", "Coordinates of k are in the reciprocal axes of the conventional cell.", "The remaining notes are on the crystal's structure and ground state.", "The gap in r²SCAN+rVV10 is typically 20 to 30% too narrow, by our tests.", "With spin–orbit coupling a gap in r²SCAN+rVV10 is usually too narrow, so it needn't be nearer the real one than the gap without."], "values": {"r²SCAN_gap_without_the_coupling_eV": 2.06, "r²SCAN_gap_with_the_coupling_eV": 1.8, "valence_top_at": "Γ", "conduction_bottom_at": "zone-boundary point k = (0, 1, 0)", "valence_spin_splitting_meV": 0, "valence_spin_splitting_coefficient_α_eV_Å": 0, "conduction_spin_splitting_meV": 0, "conduction_spin_splitting_coefficient_α_eV_Å": 0}, "structure": {"cell": {"a": 8.24, "b": 14.273, "c": 8.861, "beta": 108.07}, "sites": [["Rb", "2a", 0, 0, 0], ["Rb", "4g", 0, 0.3351, 0], ["La", "4h", 0, 0.1669, 0.5], ["Ac", "2d", 0, 0.5, 0.5], ["Te", "4i", 0.23, 0, 0.7118], ["Te", "8j", 0.2412, 0.3298, 0.7125]], "relaxed_in": "r²SCAN+rVV10", "starting_structure": "a calculated one from the Alexandria database"}, "ground_state": {"method": "r²SCAN+rVV10", "program": "dft", "energy_above_hull_meV_per_atom": 2, "magnetic_order": "none"}, "notes_on_the_results": {"notes": ["Without the coupling, the valence edge at Γ has three levels within 221 meV. With it, the second pair of levels there lies 159 meV lower than the first, and the third 850 meV lower. The closest fit to one threefold level has a split-off energy of 747 meV. That doesn't count as a value, since without the coupling another level lies 595 meV lower, and the coupling here may be strong enough to mingle the two.", "Without the coupling, the conduction edge isn't a threefold level that lies clear of the other bands, so it gets no split-off energy."]}, "run_times": {"this_property": ["r²SCAN single point (12 atoms, 3×3×3 k-mesh): 30 s on 4 vCPUs (Intel Xeon).", "r²SCAN single point (12 atoms, 100 k-points): 13 s on 16 vCPUs (AMD EPYC).", "r²SCAN single point with band energies, 3 runs (12 atoms, 3×3×3 k-mesh): from 10 s (bands at 45 k-points) to 14 s (bands at 65 k-points) on 16 vCPUs (AMD EPYC), summing to 34 s.", "r²SCAN+SOC single point with band energies (12 atoms, 3×3×3 k-mesh, with a search for the band edges over many further k-points): 8.2 min on 16 vCPUs (AMD EPYC).", "Together these used 2.4 vCPU-hours."]}}